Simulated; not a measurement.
{"formula": "Tl3Cr2PaSe6", "space_group": "C2/m", "property": "electric field gradients and quadrupole couplings", "method": {"name": "r²SCAN+rVV10", "program": "dft", "known_error": "In our tests on 74 crystals, none a known magnet or with a U, 83 quadrupole couplings lay typically 10% from the measured ones, but small ones can be far off, and in four salts with nearly degenerate d orbitals Fe's Mössbauer splittings were mostly 1.6 to 3 times too large."}, "notes": ["The gradients are for atoms at rest. Vzz is the tensor's principal value of largest size. A coupling is the size of eQVzz/h, for the isotope's tabulated quadrupole moment Q (Stone, IAEA, INDC(NDS)-0833, 2021). A site's number counts its element's sites in the structure's order.", "Spin–orbit coupling is left out, which can move the gradients at and beside Tl and Pa. In our tests it moved some heavy elements' by next to nothing, and Bi's in Bi₂Se₃ by over half.", "At Tl1, Tl2, Se1 and Se2, a coarser mesh of k-points may change the gradient by up to a quarter, or by 0.04 × 10²¹ V/m² where it is small.", "We haven't compared a gradient at Tl1 and Tl2 with measurement, so the known error doesn't cover it.", "The gradients are those of the magnetic state, whose order, uneven filling of the orbitals or slight distortion can give a site a gradient or an asymmetry that the structure's symmetry forbids. Where it makes a site's atoms differ, the largest is given. An NQR line leaves out the hyperfine field of that order, which would split it.", "The remaining notes are on the crystal's structure and ground state.", "Few compounds of Pa have been made, so a missing competing phase is likelier than usual.", "A partly filled 5f shell has several states in r²SCAN, and a calculation can end in one that is up to 0.1 eV per atom above the lowest, with another gap and another ranking of the magnetic orders.", "r²SCAN puts the filled 5f levels of protactinium too high and the empty ones too low, which can close a gap, and then makes its magnetic order unreliable.", "Without a U, r²SCAN+rVV10 can turn an insulating sulfide or selenide with moments into a metal, as r²SCAN did GaV₄S₈ in our tests, though most such metals had no gap in HSE06 either.", "r²SCAN+rVV10 can give a metal moments that are too large, or that the real one lacks, and can choose the wrong order.", "r²SCAN puts the magnetic metals Cr, Fe and Co too low in energy beside many of their compounds, so this crystal's energy above the hull may be too high."], "caution": "The crystal's structure or ground state is in some doubt; see the notes after the results.", "values": {"sites": {"Tl1": {"Vzz_1e21_V_per_m2": -5.83, "asymmetry": 0.19}, "Tl2": {"Vzz_1e21_V_per_m2": -5.83, "asymmetry": 0.1}, "Cr": {"Vzz_1e21_V_per_m2": -0.62, "asymmetry": 0.43, "Vzz_axis": "along c", "isotope": "53Cr", "quadrupole_coupling_size_MHz": 2.26, "highest_NQR_line_MHz": 1.16}, "Pa": {"Vzz_1e21_V_per_m2": null}, "Se1": {"Vzz_1e21_V_per_m2": -10.3, "asymmetry": 0.05}, "Se2": {"Vzz_1e21_V_per_m2": -10.8, "asymmetry": 0.12}}}, "structure": {"cell": {"a": 6.687, "b": 11.553, "c": 8.206, "beta": 105.9}, "sites": [["Tl", "2a", 0, 0, 0], ["Tl", "4g", 0, 0.3379, 0], ["Cr", "4h", 0, 0.1666, 0.5], ["Pa", "2d", 0, 0.5, 0.5], ["Se", "4i", 0.2105, 0, 0.6888], ["Se", "8j", 0.2389, 0.3236, 0.6917]], "relaxed_in": "r²SCAN+rVV10", "starting_structure": "a calculated one from the Alexandria database"}, "ground_state": {"method": "r²SCAN+rVV10", "program": "dft", "energy_above_hull_meV_per_atom": 21, "magnetic_order": "ferromagnetic"}, "notes_on_the_results": {"notes": ["In 10²¹ V/m², Vzz comes out as +5.62 (asymmetry 0.03) at Pa. That isn't given as a value, since the f shell may be partly filled, and this calculation can't be relied on for which of its orbitals are filled.", "By Löwdin's projections, Cr's d orbitals hold 4.76 electrons, and dxy + dx²−y² − (dxz + dyz)/2 − dz² is −0.02, with z along the axis of Vzz. These counts move charge from anions to cations, so they compare only between sites with like neighbours, and to about 0.03 electron. A positive imbalance makes Vzz more positive, but uneven p orbitals, which aren't counted, often outweigh it.", "The remaining notes are on the crystal's structure and ground state.", "The ground state's moments on protactinium are the spins alone, without the orbital moments that spin–orbit coupling brings. The real moments on protactinium, and their order, may be quite different, or they may vanish."]}, "run_times": {"this_property": ["r²SCAN+rVV10 single point with electric field gradients, 2 runs (12 atoms, spin-polarised): 75 s (288 k-points) and 4.2 min (700 k-points) on 16 vCPUs (Intel Xeon).", "r²SCAN+rVV10 single point (12 atoms, 384 k-points, spin-polarised): 1.8 min on 16 vCPUs (Intel Xeon).", "Together these used 1.9 vCPU-hours."]}}